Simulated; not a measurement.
{"formula": "Cu5Zn7", "space_group": "C2/m", "property": "Bader charges", "method": {"name": "r²SCAN, with Bader's analysis of the density", "program": "our DFT code", "known_error": "In our tests on over 100 crystals, our DFT code's and VASP's mean charges of an element differed by 0.01 e in the median, and by about 0.3 e at most, in perchlorates, where our DFT code's match a calculation with all the electrons."}, "notes": ["Sites are numbered by element in the order of the structure's list, and are given only where an element's atoms differ by 0.05 e or more.", "A Bader charge is not an oxidation state: in a salt it's usually smaller, and in an alloy it also counts how the atoms share the space.", "Our own script averages the atoms' charges, and gives any maximum of the density on a bond between two like atoms of a non-metal or metalloid to those atoms.", "Electrons between the atoms, as in an electride, count as an atom's unless the density has a maximum there."], "structure": {"cell": {"a": 13.409, "b": 2.676, "c": 9.659, "beta": 118.36}, "sites": [["Cu", "2a", 0, 0, 0], ["Cu", "4i", 0.1665, 0, 0.4995], ["Cu", "4i", 0.3038, 0, 0.2544], ["Zn", "2d", 0, 0.5, 0.5], ["Zn", "4i", 0.0338, 0, 0.7527], ["Zn", "4i", 0.3319, 0, 0.9926], ["Zn", "4i", 0.3601, 0, 0.7432]], "relaxed_in": "r²SCAN", "starting_structure": "a calculated one from the Alexandria database"}, "values": {"mean_charges_e": {"Cu": -0.14, "Zn": 0.1}, "charges_of_unlike_sites_e": {"Cu1": -0.18, "Cu2": -0.11, "Cu3": -0.15, "Zn1": 0.13, "Zn2": 0.07, "Zn3": 0.08, "Zn4": 0.13}, "mean_basin_volumes_Å3": {"Cu": 12.7, "Zn": 12.7}}, "ground_state": {"method": "r²SCAN", "program": "our DFT code", "energy_above_hull_meV_per_atom": 48, "magnetic_order": "none"}, "run_times": {"this_property": ["Our DFT code, r²SCAN single point with Bader charges (12 atoms, 576 k-points): 27 s on 16 vCPUs (AMD EPYC)."]}}